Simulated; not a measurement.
{"material": "amorphous Hf₀.₇Al₀.₃O₁.₁₃N₀.₄₈ on monolayer MoTe₂", "family": "amorphous insulators on monolayer channels", "design": {"channel": "MoTe2", "host": "Hf", "guest": "Al", "share": 0.3, "nitrogen": 0.3}, "what": "one cell of amorphous Hf₀.₇Al₀.₃O₁.₁₃N₀.₄₈", "formula": "Al12Hf29N20O46", "method": "Quenched from the melt with the learned potential PET-MAD, which also gave the vibrations, and relaxed with its cell in r²SCAN (our DFT code). The gap with vibrations is from one snapshot, so its difference from the gap at rest is noisy. A gap is at Γ. It passes over one filled level for every 20 anions, and up to as many empty ones that are spread over fewer than ten atoms. The optical permittivity is from r²SCAN in VASP.", "check_against_measurements": {"summary": "This method failed its check, against 20 barriers for holes by photoemission on MoS₂ and WS₂ of one or more layers. A change of insulator was 1.31 eV off (root mean square), where 0.5 was allowed and predicting no change gives 1.28. The values were 1.0 eV off, and the worst, one each of TiO₂ and ZnO, 2.5 eV. Three changes of channel on silica were 0.95 eV off, against 0.57. Six conduction edges by internal photoemission were from 0.4 eV too low to 1.4 eV too high. These figures are from before hydrogen was tethered to the anions in the melt. The channel's gap, which the barrier for electrons subtracts, is unchecked, as are the density, the permittivity and the bonds.", "properties": {}}, "caveats": ["By our own rule, a cell is partly crystallised if its cations' strongest Bragg peak is over half a perfect crystal's. Glassy ones have 0.15 to 0.4 of it, and some lie between.", "The hybrid's gaps of these glasses can miss those of real films by about 2 eV either way. Silica's is 9.9 eV against a measured 8.9 (Afanas'ev and Stesmans, 2000)."], "quench_ps": 13.8, "partly_crystallised": false, "density_g_cm3": 8.01, "optical_permittivity_zz": 4.576, "gap_ev": {"r2scan": 3.446, "hse06": 4.267, "dielectric_dependent_pbe0": 4.76, "dielectric_dependent_pbe0_with_vibrations": 4.237}, "cations": {"Al": {"anions_around": 4.25, "median_bond_angstrom": 1.83}, "Hf": {"anions_around": 6.241, "median_bond_angstrom": 2.133}}, "largest_force_left_ev_angstrom": 0.023, "structure_from_learned_potential": {"lattice_angstrom": [[11.081, 0.0, 0.0], [0.0, 11.081, 0.0], [0.0, 0.0, 11.081]], "sites_fractional": [["O", 0.484, 0.997, 0.3875], ["Hf", 0.2409, 0.2879, 0.3536], ["O", 0.0695, 0.1843, 0.7678], ["O", 0.3043, 0.1546, 0.8065], ["Al", 0.7421, 0.545, 0.5071], ["Al", 0.929, 0.7579, 0.6132], ["Al", 0.9918, 0.4024, 0.4768], ["Hf", 0.9004, 0.1909, 0.8439], ["Hf", 0.022, 0.4942, 0.9625], ["Hf", 0.6463, 0.1404, 0.9548], ["N", 0.9845, 0.0347, 0.4151], ["N", 0.7179, 0.4172, 0.6213], ["O", 0.1144, 0.212, 0.2285], ["O", 0.002, 0.7666, 0.4637], ["O", 0.8701, 0.5047, 0.4094], ["O", 0.096, 0.3247, 0.9997], ["O", 0.8082, 0.2705, 0.0127], ["Hf", 0.8698, 0.4904, 0.7174], ["O", 0.7914, 0.031, 0.8846], ["O", 0.4125, 0.929, 0.6677], ["O", 0.5417, 0.4636, 0.1556], ["O", 0.6262, 0.7795, 0.2069], ["O", 0.2739, 0.4257, 0.2099], ["Hf", 0.4261, 0.5594, 0.4991], ["O", 0.9031, 0.8329, 0.7732], ["N", 0.1725, 0.6745, 0.2804], ["O", 0.0686, 0.7102, 0.6887], ["O", 0.4633, 0.3046, 0.6968], ["N", 0.7512, 0.564, 0.1678], ["N", 0.892, 0.822, 0.2276], ["N", 0.6689, 0.2284, 0.7893], ["O", 0.9805, 0.1032, 0.9836], ["Hf", 0.3191, 0.7914, 0.2484], ["Hf", 0.3069, 0.9847, 0.5301], ["Hf", 0.5435, 0.8638, 0.0575], ["Hf", 0.0377, 0.1373, 0.5691], ["O", 0.2524, 0.3902, 0.7042], ["N", 0.1739, 0.5152, 0.8784], ["O", 0.9194, 0.082, 0.1917], ["Hf", 0.8412, 0.1645, 0.3503], ["O", 0.1011, 0.4251, 0.3632], ["Hf", 0.691, 0.4287, 0.0423], ["Hf", 0.581, 0.4365, 0.7448], ["O", 0.8696, 0.1153, 0.6769], ["N", 0.9015, 0.2627, 0.4969], ["O", 0.3662, 0.3902, 0.4673], ["O", 0.379, 0.4425, 0.9553], ["Hf", 0.4936, 0.1179, 0.7193], ["Al", 0.4053, 0.0666, 0.2709], ["N", 0.6479, 0.8148, 0.7493], ["Hf", 0.0988, 0.0368, 0.2781], ["Hf", 0.4114, 0.3426, 0.1179], ["Al", 0.3223, 0.2935, 0.5964], ["N", 0.1684, 0.2509, 0.5159], ["O", 0.4273, 0.6894, 0.3685], ["Hf", 0.5508, 0.6198, 0.2453], ["Hf", 0.469, 0.769, 0.7406], ["O", 0.2616, 0.0787, 0.3516], ["Hf", 0.7604, 0.9501, 0.7011], ["O", 0.6749, 0.1997, 0.423], ["O", 0.0233, 0.4754, 0.6178], ["Hf", 0.3372, 0.044, 0.975], ["Hf", 0.736, 0.2285, 0.6014], ["O", 0.3122, 0.2152, 0.0248], ["N", 0.0095, 0.5395, 0.1479], ["N", 0.8118, 0.6396, 0.6309], ["Hf", 0.1829, 0.5648, 0.695], ["Al", 0.1478, 0.5177, 0.244], ["O", 0.2463, 0.619, 0.5284], ["O", 0.2531, 0.8477, 0.4224], ["Al", 0.1774, 0.0664, 0.7678], ["O", 0.8336, 0.8789, 0.5523], ["N", 0.6335, 0.0589, 0.6087], ["O", 0.2757, 0.7081, 0.7863], ["Hf", 0.2438, 0.3355, 0.8806], ["Al", 0.6229, 0.0429, 0.4429], ["Hf", 0.8584, 0.9639, 0.0527], ["Al", 0.7718, 0.7301, 0.1591], ["Al", 0.8862, 0.8909, 0.3974], ["Hf", 0.049, 0.7474, 0.1529], ["N", 0.1535, 0.9966, 0.6251], ["N", 0.4651, 0.7656, 0.9206], ["N", 0.398, 0.96, 0.1402], ["Hf", 0.09, 0.8001, 0.8514], ["Al", 0.1534, 0.7233, 0.4405], ["O", 0.7472, 0.7906, 0.008], ["N", 0.5018, 0.0382, 0.9029], ["Hf", 0.9764, 0.2407, 0.1078], ["N", 0.6848, 0.52, 0.8816], ["N", 0.4081, 0.6828, 0.1313], ["O", 0.7549, 0.9945, 0.3662], ["O", 0.9285, 0.3736, 0.8465], ["Al", 0.8768, 0.489, 0.2485], ["O", 0.9243, 0.6117, 0.8641], ["O", 0.4075, 0.2255, 0.2584], ["O", 0.8689, 0.3236, 0.2374], ["O", 0.6787, 0.0062, 0.087], ["Hf", 0.3307, 0.6362, 0.9613], ["O", 0.6062, 0.5568, 0.4202], ["O", 0.5711, 0.2807, 0.0402], ["Hf", 0.7581, 0.7061, 0.8427], ["O", 0.1662, 0.7151, 0.0026], ["O", 0.9849, 0.8439, 0.9978], ["O", 0.385, 0.1463, 0.5679], ["O", 0.1929, 0.9552, 0.8838], ["O", 0.1572, 0.8932, 0.1877], ["N", 0.4837, 0.5842, 0.6701]]}, "structure_after_r2scan": {"lattice_angstrom": [[10.834, -0.252, -0.239], [-0.252, 10.804, -0.141], [-0.239, -0.141, 11.554]], "sites_fractional": [["O", 0.4799, 0.9772, 0.3633], ["Hf", 0.2487, 0.2832, 0.3565], ["O", 0.0809, 0.1974, 0.7887], ["O", 0.3128, 0.1523, 0.793], ["Al", 0.7494, 0.5392, 0.5125], ["Al", 0.9459, 0.7738, 0.614], ["Al", 0.9879, 0.4037, 0.4682], ["Hf", 0.8992, 0.2081, 0.8492], ["Hf", 0.0138, 0.5101, 0.9617], ["Hf", 0.6425, 0.1337, 0.9577], ["N", 0.9928, 0.0344, 0.4026], ["N", 0.7385, 0.4103, 0.6216], ["O", 0.1162, 0.2134, 0.2236], ["O", 0.0064, 0.769, 0.4684], ["O", 0.8692, 0.5009, 0.4078], ["O", 0.0713, 0.3355, 0.9872], ["O", 0.8013, 0.2777, 0.0135], ["Hf", 0.9269, 0.5268, 0.7117], ["O", 0.7914, 0.029, 0.8822], ["O", 0.4, 0.9366, 0.6604], ["O", 0.5237, 0.471, 0.1512], ["O", 0.6327, 0.7851, 0.2169], ["O", 0.2732, 0.4259, 0.2184], ["Hf", 0.4243, 0.5738, 0.5], ["O", 0.9406, 0.8644, 0.7614], ["N", 0.1756, 0.6748, 0.2808], ["O", 0.0671, 0.6898, 0.6951], ["O", 0.4826, 0.3095, 0.6933], ["N", 0.7428, 0.568, 0.1836], ["N", 0.9124, 0.8212, 0.2381], ["N", 0.6759, 0.2159, 0.7945], ["O", 0.9779, 0.1176, 0.9895], ["Hf", 0.3305, 0.8111, 0.2652], ["Hf", 0.2833, 0.0069, 0.5279], ["Hf", 0.5441, 0.859, 0.0703], ["Hf", 0.033, 0.1301, 0.5588], ["O", 0.2706, 0.3912, 0.7013], ["N", 0.1275, 0.5008, 0.8328], ["O", 0.9148, 0.0838, 0.1849], ["Hf", 0.8325, 0.1508, 0.3383], ["O", 0.1043, 0.4128, 0.3666], ["Hf", 0.6775, 0.4242, 0.0591], ["Hf", 0.6335, 0.3914, 0.7632], ["O", 0.8783, 0.1323, 0.6814], ["N", 0.9016, 0.2526, 0.4805], ["O", 0.3705, 0.3938, 0.4725], ["O", 0.3429, 0.4539, 0.9681], ["Hf", 0.5001, 0.1104, 0.7123], ["Al", 0.4087, 0.0737, 0.2621], ["N", 0.6525, 0.8068, 0.751], ["Hf", 0.0889, 0.0315, 0.2613], ["Hf", 0.3882, 0.3412, 0.1118], ["Al", 0.34, 0.2948, 0.5964], ["N", 0.19, 0.2191, 0.5145], ["O", 0.431, 0.6932, 0.3676], ["Hf", 0.5544, 0.6198, 0.2559], ["Hf", 0.4621, 0.7886, 0.7541], ["O", 0.2628, 0.0766, 0.3379], ["Hf", 0.7706, 0.9458, 0.7029], ["O", 0.6684, 0.1822, 0.4148], ["O", 0.0448, 0.4615, 0.6018], ["Hf", 0.3375, 0.0482, 0.9666], ["Hf", 0.7472, 0.2242, 0.5809], ["O", 0.2866, 0.217, 0.0079], ["N", 0.0006, 0.5144, 0.1542], ["N", 0.8275, 0.644, 0.62], ["Hf", 0.2225, 0.5738, 0.6908], ["Al", 0.1441, 0.51, 0.251], ["O", 0.2349, 0.6141, 0.5159], ["O", 0.2538, 0.8528, 0.429], ["Al", 0.1717, 0.063, 0.7673], ["O", 0.848, 0.8921, 0.5557], ["N", 0.6403, 0.0468, 0.6033], ["O", 0.2734, 0.7241, 0.8231], ["Hf", 0.2151, 0.3324, 0.8592], ["Al", 0.619, 0.0213, 0.4419], ["Hf", 0.865, 0.9689, 0.0393], ["Al", 0.7771, 0.7366, 0.1728], ["Al", 0.8947, 0.8842, 0.403], ["Hf", 0.0552, 0.7409, 0.1545], ["N", 0.1363, 0.9909, 0.6286], ["N", 0.507, 0.7368, 0.9279], ["N", 0.4039, 0.9769, 0.1263], ["Hf", 0.0786, 0.7881, 0.8575], ["Al", 0.1525, 0.721, 0.4341], ["O", 0.7507, 0.7914, 0.0256], ["N", 0.5001, 0.0222, 0.8902], ["Hf", 0.9728, 0.2586, 0.1135], ["N", 0.6589, 0.5094, 0.91], ["N", 0.4102, 0.7093, 0.1371], ["O", 0.753, 0.974, 0.3691], ["O", 0.8887, 0.3935, 0.8338], ["Al", 0.8681, 0.4844, 0.2544], ["O", 0.9092, 0.6401, 0.8762], ["O", 0.408, 0.2348, 0.2544], ["O", 0.8484, 0.3161, 0.2383], ["O", 0.6842, 0.0114, 0.0844], ["Hf", 0.3433, 0.6405, 0.9766], ["O", 0.608, 0.561, 0.4284], ["O", 0.552, 0.2706, 0.0386], ["Hf", 0.7095, 0.693, 0.8774], ["O", 0.1445, 0.67, 0.0065], ["O", 0.995, 0.8486, 0.0067], ["O", 0.4097, 0.1493, 0.5575], ["O", 0.1886, 0.9559, 0.8827], ["O", 0.1719, 0.8902, 0.1849], ["N", 0.4279, 0.6215, 0.6675]]}, "run_times": ["r²SCAN and HSE06 on the channel in our DFT code, 2 runs (3 to 12 atoms): 17 to 235 s each on 16 vCPUs (AMD EPYC, Intel Xeon).", "melt, quench and vibrations of the glass with PET-MAD, 6 runs (107 atoms): 2,194 to 2,642 s each on 4 vCPUs (AMD EPYC).", "r²SCAN relaxation of the glass in our DFT code, 6 runs (107 atoms): 105 to 337 s each on 16 vCPUs (AMD EPYC, Intel Xeon).", "levels of the glass in our DFT code, once with HSE06 and twice with dielectric-dependent PBE0, 6 runs (107 atoms): 525 to 742 s each on 16 vCPUs (AMD EPYC, Intel Xeon).", "melt and quench of the film with PET-MAD, 16 runs (160 atoms): 1,606 to 3,348 s each on 4 vCPUs (AMD EPYC, Intel Xeon).", "relaxation of the sheet on the film with PET-MAD and D3, 16 runs (196 atoms): 418 to 802 s each on 4 vCPUs (AMD EPYC, Intel Xeon).", "r²SCAN+rVV10 relaxation of the stack in our DFT code, 16 runs (196 atoms): 125 to 817 s each on 16 vCPUs (AMD EPYC, Intel Xeon)."]}